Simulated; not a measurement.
{"material": "Im-3m Ta(110) on P6₃/mmc V₂AlC(10-10)", "family": "joints between two conductors", "design": {"substrate": "V2AlC", "film": "Ta", "fit": 1}, "method": "One abrupt interface between two stoichiometric slabs in vacuum, at 0 K, with the film strained to the substrate. Indices are on the axes of each space group's standard setting. Each crystal was relaxed beforehand in r²SCAN+rVV10 in VASP. The learned potential PET-MAD ranked its faces and endings, and with D3 chose the arrangement, and but for magnetic metals and some other magnets set the film's thinning and inner displacements and each slab's far face, which DFT holds as they are. r²SCAN+rVV10 in our DFT code (PAW, 480 eV, dipole correction) relaxed up to 6 Å on each side of the interface, and the same atoms of each slab alone, for up to three pairs of endings. The values are those of the pair with the highest work of separation less the cost of its two cuts, which is the potential's less what the bare slabs gain in DFT.", "check_against_measurements": {"summary": "The works were compared with published values for 30 pairs. The 6 pairs of solid elements, whose values rest on estimated surface energies, were 0.27 J/m² off (root mean square), but the 24 of a metal on a carbide, nitride or boride, mostly measured as liquid drops and then raised by 28% (the median by which the solid metals' calculated surface energies exceed their liquids' measured surface tensions), were 1.3 J/m² too high on average, and their differences hardly beat predicting none (1.15 against 1.26 J/m²). The work functions of 41 faces, nearly all of elements, were 0.31 eV off, and 0.11 eV too low on average. Works between other compounds, and the distance, are unchecked. About a fifth of the library was added after this comparison: most of its magnets, ordered alloys and semimetals, every crystal of over 24 atoms, and those with Pr, Nd or a noble gas.", "properties": {"work of separation": {"bar": "missed, with an error in a change of 1.18 J/m², against a bar of 0.45 and 1.44 for predicting no change", "least_change_taken_as_resolved": "1.45 J/m²"}, "contact potential": {"bar": "missed, with an error in a change of 0.41 eV, against a bar of 0.30 and 0.82 for predicting no change", "least_change_taken_as_resolved": "0.45 eV"}}}, "warnings": ["Nothing tests how far the two crystals would react in time, or whether this interface could be grown. Other faces, endings or oxygen contents can give very different values."], "substrate": {"formula": "V2AlC", "space_group": "P6_3/mmc", "lattice_lengths_A": [2.88, 2.88, 13.097], "face": "(10-10)", "cells_in_the_ending": 1, "outer_planes_before_relaxing": "Al, V₂ at 0.8 Å, C₂ at 1.7 Å, V₂Al at 2.5 Å", "on_the_relaxed_bare_face": "each element's outermost atom lies at a depth of 0.0 Å for Al, 0.9 Å for V and 1.4 Å for C", "bare_work_function_eV": 4.36}, "film": {"formula": "Ta", "space_group": "Im-3m", "lattice_lengths_A": [3.294, 3.294, 3.294], "face": "(110)", "cells_in_the_ending": 1, "outer_planes_before_relaxing": "Ta, Ta at 2.3 Å", "note": "The lattice lengths are the unstrained crystal's, and the bare levels the strained film's.", "bare_work_function_eV": 5.03}, "fit": "5 cells of Ta(110) on 1 of V₂AlC(10-10), with [1-1-1] along [1-210], in 37.7 Å² and 65 atoms; the film is strained by +3.2% and −4.8% in the plane and +1.6% along its normal", "values": {"work_of_separation_J_per_m2": 3.67, "shortest_distance_across_A": 2.22, "contact_potential_eV": 0.66}, "standard_errors": {}, "definitions": {"work_of_separation_J_per_m2": "The energy to part the interface into two relaxed slabs, with the film still strained.", "shortest_distance_across_A": "The shortest distance between an atom of the substrate and one of the film.", "contact_potential_eV": "The film's work function less the substrate's, on the bare faces that join."}, "search": ["the learned potential PET-MAD, with D3's dispersion, relaxed 32 placings, and has a work of separation of 3.95 J/m² for this one", "V₂AlC ends, before relaxing and in one cell of its face, in Al, V₂ at 0.8 Å, C₂ at 1.7 Å, V₂Al at 2.5 Å"], "other_endings": [], "bonding": "shortest distance across 2.22 Å (Ta–C, the film's atom first); contacts within 1.17 times their covalent radii and 0.7 Å of both atoms' shortest: Ta–C 5.3 per nm² at 2.22 Å, Ta–V 15.9 per nm² at 2.55–3.44 Å, Ta–Al 10.6 per nm² at 2.60–3.12 Å", "structure": {"cell_A": [[2.88, 0.0, 0.0], [0.0, 13.097, 0.0], [0.0, 0.0, 38.4]], "symbols": "Al V V C C V V Al V V Al C C V V Al V V Al C C V V Al V V Al C C V V Al V V Al C C V V Al Ta Ta Ta Ta Ta Ta Ta Ta Ta Ta Ta Ta Ta Ta Ta Ta Ta Ta Ta Ta Ta Ta Ta Ta Ta", "substrate_atoms": 40, "positions_from_the_learned_potential_A": [[0.0, 9.82, 7.59], [1.45, 7.65, 8.4], [1.45, 11.99, 8.4], [0.0, 0.12, 8.91], [0.0, 6.42, 8.91], [1.44, 5.43, 9.85], [1.44, 1.11, 9.85], [1.44, 9.82, 9.91], [0.0, 7.66, 10.66], [0.0, 11.99, 10.66], [0.0, 3.27, 10.65], [1.44, 0.04, 11.5], [1.44, 6.5, 11.5], [0.0, 5.4, 12.34], [0.0, 1.15, 12.35], [2.88, 9.82, 12.34], [1.44, 7.67, 13.13], [1.44, 11.98, 13.13], [1.44, 3.27, 13.14], [0.0, 0.0, 13.97], [0.0, 6.55, 13.97], [1.44, 5.46, 14.83], [1.44, 1.09, 14.83], [1.44, 9.82, 14.8], [2.88, 7.72, 15.62], [0.0, 11.92, 15.62], [2.88, 3.27, 15.47], [1.44, 12.96, 16.48], [1.44, 6.68, 16.48], [2.88, 5.49, 17.22], [2.88, 1.05, 17.22], [0.0, 9.82, 17.36], [1.44, 7.75, 18.23], [1.45, 11.89, 18.23], [1.44, 3.27, 17.69], [0.03, 13.0, 19.0], [2.85, 6.64, 19.0], [1.4, 5.37, 19.43], [1.48, 1.17, 19.44], [0.0, 3.27, 19.86], [2.59, 12.44, 30.81], [0.57, 11.13, 28.56], [2.59, 12.44, 26.18], [0.62, 11.05, 23.64], [2.78, 12.36, 21.12], [1.44, 9.82, 30.81], [2.3, 8.51, 28.56], [1.43, 9.82, 26.18], [2.24, 8.59, 23.64], [1.44, 9.82, 21.01], [0.29, 7.2, 30.81], [1.15, 5.89, 28.56], [0.28, 7.2, 26.18], [1.03, 6.05, 23.87], [0.09, 7.28, 21.11], [2.02, 4.58, 30.81], [2.88, 3.27, 28.56], [2.01, 4.58, 26.18], [2.87, 3.27, 23.97], [1.95, 4.66, 21.83], [0.87, 1.96, 30.81], [1.73, 0.65, 28.56], [0.86, 1.96, 26.18], [1.84, 0.49, 23.87], [0.93, 1.89, 21.83]], "relaxed_positions_A": [[0.0, 9.82, 7.59], [1.45, 7.65, 8.4], [1.45, 11.99, 8.4], [0.0, 0.12, 8.91], [0.0, 6.42, 8.91], [1.44, 5.43, 9.85], [1.44, 1.11, 9.85], [1.44, 9.82, 9.91], [0.0, 7.66, 10.66], [0.0, 11.99, 10.66], [0.0, 3.27, 10.65], [1.44, 0.04, 11.5], [1.44, 6.5, 11.5], [0.0, 5.4, 12.34], [0.0, 1.15, 12.35], [2.88, 9.82, 12.34], [1.44, 7.67, 13.13], [1.44, 11.98, 13.13], [1.44, 3.27, 13.14], [0.0, 0.0, 13.97], [0.0, 6.55, 13.97], [1.44, 5.46, 14.83], [1.44, 1.09, 14.83], [1.44, 9.82, 14.82], [2.88, 7.73, 15.63], [0.0, 11.92, 15.63], [2.88, 3.27, 15.49], [1.45, 12.97, 16.49], [1.43, 6.67, 16.49], [2.88, 5.5, 17.23], [2.88, 1.05, 17.23], [-0.0, 9.82, 17.48], [1.43, 7.72, 18.28], [1.45, 11.92, 18.28], [1.44, 3.27, 17.73], [0.03, 13.03, 19.01], [2.84, 6.62, 19.01], [1.39, 5.35, 19.5], [1.49, 1.2, 19.5], [-0.0, 3.27, 19.94], [2.6, 12.45, 30.85], [0.58, 11.13, 28.6], [2.59, 12.44, 26.22], [0.67, 11.01, 23.66], [2.81, 12.33, 21.11], [1.45, 9.83, 30.85], [2.31, 8.52, 28.6], [1.44, 9.82, 26.22], [2.21, 8.63, 23.66], [1.44, 9.82, 21.0], [0.29, 7.21, 30.85], [1.15, 5.9, 28.6], [0.29, 7.2, 26.22], [1.04, 6.07, 23.93], [0.07, 7.32, 21.11], [2.02, 4.59, 30.85], [2.88, 3.28, 28.6], [2.02, 4.58, 26.22], [2.88, 3.27, 24.02], [1.96, 4.71, 21.9], [0.87, 1.97, 30.85], [1.73, 0.66, 28.6], [0.86, 1.96, 26.22], [1.84, 0.48, 23.93], [0.92, 1.84, 21.9]], "largest_force_eV_per_A": 0.034}, "run_times": ["structure search with the learned potential PET-MAD and D3 (65 atoms): 87 s on 16 vCPUs (Intel Xeon).", "r²SCAN+rVV10 relaxation of a slab in our DFT code, 3 runs (25 to 65 atoms): 64 to 189 s each on 16 vCPUs (AMD EPYC, Intel Xeon).", "r²SCAN+rVV10 single point of a slab in our DFT code, 3 runs (25 to 65 atoms): 29 to 157 s each on 16 vCPUs (AMD EPYC, Intel Xeon)."]}